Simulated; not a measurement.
{"series": "H₂O splitting across the bonds of amorphous La₂Hf₂O₇", "what_changes": "the bond", "about": "These values are gathered from the members' own records, and the series may have further members that aren't given here. A pair of members is compared in the methods that have both. The methods disagree on it if two put it in opposite orders, each by more than any stated margin, and it's otherwise too close to tell if one is within that margin. Signs are counted likewise. A percentage is null where the mean size is within the margin. Agreement between methods doesn't show that they're right.", "quantities": [{"quantity": "the lowest energy of reaction, in eV", "methods_and_checks": ["Plane-wave PAW DFT in VASP 6.6.1, at Γ, in periodic amorphous cells with no surface, which a learned potential quenched or annealed and DFT relaxed. The learned potential PET-MAD searched the bonds, and r²SCAN+rVV10 repeated a few. The other methods are single points at its structures. A molecule H–Y splits across a bond M–X, to give M–Y and X–H. It reacts, with no second one to help it, and energies have no zero-point term. A top is a path's highest saddle, and its barrier counts from the lowest minimum found before it, inside the film. A lowest value is among the few bonds that DFT repeated, and a typical one is a mean over about three near the potential's median. Energies over the free gas include the strain of making room in a cell of fixed volume, which a surface would spare, and which can outweigh the bonds' own energies in a dense film or for a large molecule. At a metal, Y usually ends among several cations, of which M is only one and needn't be the nearest, so a film's different bonds can give much the same products. In a silicate X may have no second Si, so that the reaction there cuts no bridge between two Si. These reactions missed our thin check against measurements: the lowest energies of reaction were about 1.1 eV (530%) too low, the measured ones lay between our lowest and typical ones, and one of three orders was wrong. In small molecules all four functionals put such tops about 0.2 eV (15%) under CCSD(T)'s, so their agreement doesn't bound the error. A typical value is also unsure by about 0.2 eV (11 to 27%), from the choice of bonds. In films with a metal, a harder search moved values by up to 0.4 eV (about half their size), and a large molecule's typical ones by far more."], "members": [{"member": "Hf–O", "note": "M and X stay bonded. It isn't known whether the film goes back to what it was once the gas is taken away.", "r²SCAN+rVV10": -1.83, "r²SCAN": -1.55, "rev-vdW-DF2": -1.55, "PBE0-D3(BJ)": -1.77}, {"member": "La–O", "note": "M and X stay bonded. It isn't known whether the film goes back to what it was once the gas is taken away.", "r²SCAN+rVV10": -1.83, "r²SCAN": -1.55, "rev-vdW-DF2": -1.55, "PBE0-D3(BJ)": -1.77}], "agreement": {"margin": 0.1, "all methods": {"on_each_member's_sign": {"agree": 2, "disagree": 0}, "on_each_pair's_order": {"agree": 0, "disagree": 0, "too_close_to_tell": 1}}, "r²SCAN against r²SCAN+rVV10": {"on_each_member's_sign": {"agree": 2, "disagree": 0}, "on_each_pair's_order": {"agree": 0, "disagree": 0, "too_close_to_tell": 1}, "mean_difference": 0.28, "mean_absolute_difference_as_percent_of_the_mean_size": 15.3, "mean_absolute_difference_in_changes_between_members_as_percent_of_their_mean_size": null}, "rev-vdW-DF2 against r²SCAN+rVV10": {"on_each_member's_sign": {"agree": 2, "disagree": 0}, "on_each_pair's_order": {"agree": 0, "disagree": 0, "too_close_to_tell": 1}, "mean_difference": 0.28, "mean_absolute_difference_as_percent_of_the_mean_size": 15.3, "mean_absolute_difference_in_changes_between_members_as_percent_of_their_mean_size": null}, "PBE0-D3(BJ) against r²SCAN+rVV10": {"on_each_member's_sign": {"agree": 2, "disagree": 0}, "on_each_pair's_order": {"agree": 0, "disagree": 0, "too_close_to_tell": 1}, "mean_difference": 0.06, "mean_absolute_difference_as_percent_of_the_mean_size": 3.3, "mean_absolute_difference_in_changes_between_members_as_percent_of_their_mean_size": null}}}]}